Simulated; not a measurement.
{"formula": "C12H8Br2O", "space_group": "Ccc2", "property": "band gap under pressure", "method": {"name": "r²SCAN+rVV10, from cells of slightly less and more volume with the shape and atoms relaxed, at 0 K", "program": "dft", "known_error": "In our tests of r²SCAN on nine mostly stiff crystals without moments, the gap's dE/d ln V was on average 1.0 eV from the measured one and its dE/dP 7 meV per GPa, though a soft crystal's error per GPa can be many times that."}, "notes": ["Its molecules, chains or layers are only weakly bound to one another, so the modulus, and any slope per GPa, is rough.", "The remaining notes are on the crystal's structure and ground state.", "In a crystal of molecules, the gap in r²SCAN+rVV10 was typically 35 to 45% narrower than by G₀W₀ in our tests."], "values": {"gap_slope_with_pressure_meV_per_GPa": -143, "gap_slope_with_log_volume_eV": 1.45, "least_direct_gap_slope_with_log_volume_eV": 1.43, "hydrostatic_bulk_modulus_GPa": 10.2}, "structure": {"cell": {"a": 7.286, "b": 26.495, "c": 5.613}, "sites": [["C", "8d", 0.1581, 0.15, 0], ["C", "8d", 0.1639, 0.198, 0.1001], ["C", "8d", 0.17, 0.3359, 0.437], ["C", "8d", 0.1779, 0.384, 0.3384], ["C", "8d", 0.2367, 0.1096, 0.1193], ["C", "8d", 0.2504, 0.2047, 0.3187], ["H", "8d", 0.0904, 0.1442, 0.8308], ["H", "8d", 0.1042, 0.3298, 0.6077], ["H", "8d", 0.099, 0.2293, 0.0094], ["H", "8d", 0.1176, 0.4157, 0.4313], ["O", "4c", 0.25, 0.25, 0.4397], ["Br", "8d", 0.2263, 0.045, 0.9738]], "relaxed_in": "r²SCAN+rVV10", "starting_structure": "a measured one from the Crystallography Open Database"}, "ground_state": {"method": "r²SCAN+rVV10", "program": "dft", "energy_above_hull_meV_per_atom": 232, "band_gap_eV": 3.4, "magnetic_order": "none"}, "notes_on_the_results": {"notes": ["With 2% less and more volume (steps of 0.02 in ln V), and the shape and atoms relaxed, the pressure changes by +0.22 and −0.19 GPa, which is a bulk modulus of 10.2 GPa. Each 1% of volume changes a by 0.49%, b by 0.24% and c by 0.27%.", "The r²SCAN+rVV10 gap changes by −29 meV when squeezed and by +29 meV when stretched, so dE/d ln V is 1.45 eV and dE/dP is −142.8 meV per GPa.", "The least direct gap changes by −29 meV when squeezed and by +28 meV when stretched, so its dE/d ln V is 1.43 eV and its dE/dP is −140.7 meV per GPa.", "The remaining notes are on the crystal's structure and ground state.", "Its volume ends 8% smaller than in the measured structure from which it began. The calculation leaves out thermal and zero-point expansion."]}, "run_times": {"this_property": ["r²SCAN+rVV10 relaxation in a fixed cell, 6 runs (46 atoms, 80 k-points): from 18 s (1 step) to 2.0 min (6 steps) on 16 vCPUs, summing to 4.6 min.", "r²SCAN+rVV10 single point with band energies, 3 runs (46 atoms): from 13 s (24 k-points, bands at 26 k-points) to 14 s (24 k-points, bands at 31 k-points) on 16 vCPUs, summing to 40 s.", "Together these used 84 vCPU-minutes."]}}